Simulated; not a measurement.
{"formula": "K2PaTe3O12", "space_group": "R-3m", "property": "optical response and colour of a metal", "method": {"name": "r²SCAN", "program": "dft", "known_error": "In our tests on 21 metals, its reflectance near 633 nm missed the measured one by 4 percentage points in the median, but by 19 to 28 in copper, TiN and AuAl₂, and in an earlier test by 38 in VN."}, "notes": ["The spectrum is that of independent particles, without local fields or spin–orbit coupling. The free electrons' damping isn't calculated, but taken as 0.1 eV. The transitions between bands are smeared by 0.1 eV, and their lifetimes, which would smooth peaks and dips, are left out.", "A reflectance is a flat surface's at normal incidence, and the colour is that of its mirror reflection in daylight. They and ε are means over polarisations. The film is free-standing and has that mean ε, and the sunlight is AM1.5G. The sphere is far smaller than the wavelength, and a value for a range is a mean over photon energy.", "Correlation, which makes the electrons of a narrow f band heavier, is left out, so the real plasma energies are probably lower. r²SCAN misplaces the f levels of Pa, so the transitions from or to them are unreliable.", "The lowest plasmon is taken as the first energy at which ε₁ rises through zero with an ε₂ under 2, or under 5 if that zero is sharp. The strongest peak of energy loss can lie far higher.", "The remaining notes are on the crystal's structure and ground state.", "Few compounds of Pa have been made, so a missing competing phase is likelier than usual."], "caution": "The crystal's structure or ground state is in some doubt; see the notes after the results.", "values": {"unscreened_plasma_energy_of_free_electrons_eV": 2.01, "least_unscreened_plasma_energy_over_polarisations_eV": 0.32, "polarisation_of_plasmon_and_onset": "across c", "lowest_plasmon_eV": 1.27, "interband_onset_eV": 3.3, "width_of_clear_window_above_plasmon_eV": 2.03, "reflectance_percent": {"450 nm": 12, "550 nm": 9, "633 nm": 8, "650 nm": 7}, "permittivity_at_633_nm": {"ε1": 3.1, "ε2": 0.27}, "interband_ε2": {"0.5 eV": 0.0, "0.75 eV": 0.0, "1 eV": 0.0, "1.25 eV": 0.01, "1.5 eV": 0.06, "2 eV": 0.24, "3 eV": 1.4, "5 eV": 1.9}, "colour_CIELAB": {"L*": 36, "a*": 0, "b*": -10, "C*": 10}, "sunlight_absorbed_by_an_opaque_piece_percent": 79, "daylight_through_a_10_nm_film_percent": 95, "width_of_hyperbolic_range_eV": 0.91, "absorption_of_a_small_sphere_in_water_um2_per_um3": {"400 to 700 nm": 3.2, "700 to 1350 nm": 8.2}, "mean_interband_ε2_from_800_to_2500_nm": 0.01}, "structure": {"cell": {"a": 7.345, "c": 19.068}, "sites": [["K", "6c", 0, 0, 0.3969], ["Pa", "3a", 0, 0, 0], ["Te", "9d", 0.5, 0, 0.5], ["O", "18h", 0.1316, 0.8684, 0.1831], ["O", "18h", 0.1373, 0.8627, 0.9329]], "relaxed_in": "r²SCAN", "starting_structure": "a calculated one from the Alexandria database"}, "ground_state": {"method": "r²SCAN", "program": "dft", "energy_above_hull_meV_per_atom": 41, "magnetic_order": "none"}, "notes_on_the_results": {"notes": ["The free electrons' plasma energy is 2.01 eV (2.5 across c and 0.3 along c). The plasmon is given for light polarised across c, where the crystal conducts best. With the transitions between bands, the lowest plasmon lies at 1.27 eV, where that polarisation's ε₁ rises through zero and ε₂, with the free electrons' part, is 0.30. By axis, the lowest plasmons are: 1.27 eV across c and none under 8 eV (a zero at 0.12 eV is too damped) along c.", "Up to 8 eV, the mean ε₂ of the transitions between bands has local peaks of 1.4 at 3.0 eV, 2.2 at 5.3 eV and 2.1 at 6.8 eV. For light polarised across c, the ε₂ of the transitions between bands first reaches 1 at 3.30 eV. It stays under 1 from the plasmon up to 3.30 eV, which is a clear window of 2.03 eV.", "At 633 nm, depending on the polarisation, it reflects 4% across c and 14% along c, a contrast of 10 points.", "Between 0.5 and 5 eV, a small sphere of it in water absorbs with its most prominent peak at 0.92 eV, where its cross-section for each volume is 84 μm² per μm³ and ε is −3.4 + 0.76i for the polarisation that absorbs most. The sphere's plasmon needs ε₁ near −3.5 and a small ε₂.", "From 0.3 eV, the lowest energy that is looked at, to 1.21 eV the crystal is hyperbolic: ε₁ is negative for one polarisation and positive for another, and in both larger in size than ε₂. The loss matters least at 0.74 eV, where ε is −7.2 + 1.5i across c and 4.0 + 0.03i along c. Its upper end is set by the negative ε₁, and just beyond it ε is −0.33 + 0.34i across c.", "The remaining notes are on the crystal's structure and ground state.", "The crystal lies 41 meV per atom above another structure of this formula, one built by analogy with a form of K₂ThTe₃O₁₂, in space group P2_1/m.", "The ground state's Fermi level lies about 0.7 eV above a gap of about 1.9 eV, with 1 electron between them for every 18 atoms.", "By the formula's charges, its Te has a partly filled s shell, so in the real crystal those ions may split into two valences and open a gap. In our tests BaBiO₃, SrBiO₃ and BiO₂ were metals with one Bi site, but had gaps in lower forms with two."]}, "run_times": {"this_property": ["r²SCAN single point with independent-particle optics (18 atoms, 6×6×6 k-mesh, 177 bands, k·p interpolation between the k-points): 2.4 min on 4 vCPUs (Intel Xeon)."]}}